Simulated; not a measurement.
{"conductor": "CuAl2 (θ phase)", "grain_boundary": "asymmetric 37° boundary (-4 -3 5)/(-1 0 1)", "guest": "Al in place of Cu", "series": ["Al in place of Cu at the asymmetric 37° boundary (-4 -3 5)/(-1 0 1) of CuAl2 (θ phase)", "3.47 guests per nm² at the asymmetric 37° boundary (-4 -3 5)/(-1 0 1) of CuAl2 (θ phase)"], "method_of_the_energies": "Plane-wave PAW DFT in our DFT code, at 0 K, without vibrations or spin–orbit coupling. The periodic cell has 252 atoms, and two boundaries about 16 Å apart, which an inversion makes alike. r²SCAN relaxed its atoms (to 0.015 eV/Å, on a coarser mesh, and without the program's test for saddles) and its third vector. The energies are single points on a mesh of 18 k-points in the whole zone, in a single layer along the normal, with a Gaussian smearing of 0.15 eV extrapolated to none, and with the search for lower electronic states on. Those in PBEsol and RPBE are on r²SCAN's structures, scaled evenly to each method's own bulk volume. The plane waves fade out smoothly around 450 eV in r²SCAN, 450 eV in PBEsol and 450 eV in RPBE. The segregation energy is the mean cost of moving a guest to the boundary from the perfect crystal, so a negative one favours the boundary. In the perfect crystal the guest is the same antisite, which needn't be the way in which the crystal takes up that excess. That cell is fixed, and has 144 sites and 66 k-points. Any of the host's formula units that are gained or lost count at the bulk's energy. The clean boundary has the same cutoffs and k-points.", "method_of_the_resistance": "Landauer transmission at zero bias between two semi-infinite perfect crystals, from plane-wave PAW DFT in our DFT code, in r²SCAN, PBEsol and LAK (the meta-GGA of Lebeda, Aschebrock and Kümmel), all on one structure. The junction's potential comes from a slab of 366 atoms, with about 15 Å or more of each crystal, k-points that span 38 Å or more, a Gaussian smearing of 0.1 eV and no search for lower electronic states. Each crystal's potential comes from a bulk run of its own. The plane waves fade out smoothly around 450 eV in r²SCAN, 360 eV in PBEsol and 570 eV in LAK. The conductance per area, G, is averaged over the electrons' energies at 300 K, with the atoms at rest, and is summed over 42 inequivalent k-points in r²SCAN, on a fixed mesh of 10×8. With G₁ and G₂ the perfect crystals' ballistic conductances, the specific resistance is 1/G − (1/G₁ + 1/G₂)/2, a formula that takes the arriving electrons' directions to be randomised. 1 fΩ m² is 10⁻¹⁵ Ω m². The junction is one boundary of the periodic cell, cut midway to the next on each side, and not relaxed again. The program's second, refined self-consistent run was left out.", "structure_found_by": "The clean boundary is the lowest that r²SCAN relaxed after a search on learned potentials. Each of its repeats was given 4 guests. 4 independent searches, and one more from their best, made 15,093 trials on the learned NEP89 and PET-MAD-XS, many with annealing, that varied the guests' places and the host's atoms. The learned PET-MAD ranked the best, and another learned potential annealed the lowest again. r²SCAN relaxed 11 candidates, and this is the lowest that ended soundly, as the relaxation's mesh ranked them. No larger repeat was tried, and the search kept the boundary to a layer about 10 Å thick. The host could rebuild, so the added resistance includes any change of the host's own form, and the segregation energy any gain that the clean boundary's search had missed. A guest here is one more Al atom and one Cu atom fewer, on no fixed site.", "tests": "For three lone O and C atoms at such boundaries in Ru and Cu, finer meshes at the boundary changed the segregation energy by at most 0.025 eV (2.5%). A finer sum over k-points, with 15 Å of each crystal in place of 11, changed the added resistance by at most 3% of itself. Thicker grains weren't tested with a guest. Without one, grains about 1.7 times as thick changed the resistance by 7% in MoSi2, by 4% in Cu and by under 2% in seven other conductors. On 15 ordered grain boundaries in 11 conductors, 25 Å of each crystal in the slab changed the resistance by at most 0.5%. As a second code, SIESTA with TBtrans repeated 21 of our smaller general boundaries and faults in PBEsol, on the same structures and by the same formula. Of those, 9 had guests, and all were drawn at random. Our DFT code's whole resistance differed from SIESTA's by a median 0.9%, and by at most 19%.", "lab_check": "We found no usable measurement of what a known amount of an impurity adds to a boundary's resistance. On elemental metals' clean boundaries this method missed its lab check, as in earlier studies, since real polycrystals resisted up to several times as much. These energies haven't been compared with measurements.", "geometry": {"chosen": "At random, from the boundaries with unlike planes on the two sides that fit a small periodic cell, are turned by over 15° and lie over 10° from a symmetric one. It stands for a general boundary, but isn't a draw from a real film's.", "lower grain": {"plane": "(-4 -3 5)", "along_x": "[1 -3 -1]"}, "upper grain": {"plane": "(-1 0 1)", "along_x": "[-1 -3 -1]"}, "disorientation_deg": 37, "that_smallest_equivalent_rotation's_axis_from_the_boundary's_normal_deg": 39, "largest_strain_of_either_grain_in_the_plane_percent": 0.0, "r²SCAN_lattice_constants_A": [6.001, 6.001, 4.8]}, "doubts": ["The added resistance includes any change of the host's own form, which wasn't told apart from the guests' effect."], "guests_per_nm2": 3.47, "Al_atoms_beyond_the_formula's_per_nm2": 10.4, "segregation_energy_eV": {"r²SCAN": -0.47, "PBEsol": -0.52, "RPBE": -0.39}, "resistance": {"r²SCAN": {"specific_resistance_fOhm_m2": 0.572, "conductance_per_fOhm_m2": 0.6276, "perfect_crystal's_ballistic_conductance_per_fOhm_m2": {"lower grain": 0.977, "upper grain": 0.981}, "percent_of_channels_reflected": {"lower grain": 35.7, "upper grain": 36.0}, "percent_that_must_reflect_for_want_of_a_channel_at_the_same_wavevector_of_this_cell": {"lower grain": 4.0, "upper grain": 5.0}, "change_in_the_resistance_on_every_other_k_point_percent": -0.7}, "PBEsol": {"specific_resistance_fOhm_m2": 0.534, "conductance_per_fOhm_m2": 0.6561, "perfect_crystal's_ballistic_conductance_per_fOhm_m2": 1.01, "percent_of_channels_reflected": 35.1, "percent_that_must_reflect_for_want_of_a_channel_at_the_same_wavevector_of_this_cell": 4.5, "change_in_the_resistance_on_every_other_k_point_percent": 1.5}, "LAK": {"specific_resistance_fOhm_m2": 0.597, "conductance_per_fOhm_m2": 0.6106, "perfect_crystal's_ballistic_conductance_per_fOhm_m2": {"lower grain": 0.958, "upper grain": 0.963}, "percent_of_channels_reflected": {"lower grain": 36.3, "upper grain": 36.6}, "percent_that_must_reflect_for_want_of_a_channel_at_the_same_wavevector_of_this_cell": {"lower grain": 4.0, "upper grain": 5.0}, "change_in_the_resistance_on_every_other_k_point_percent": -1.2}}, "its_range_across_methods_as_percent_of_their_mean": 11.0, "resistivity_that_one_such_boundary_across_a_line_every_10_nm_would_add_uOhm_cm": {"r²SCAN": 5.72, "PBEsol": 5.34, "LAK": 5.97}, "the_clean_boundary": {"r²SCAN_energy_J_m2": 0.37, "specific_resistance_fOhm_m2": {"r²SCAN": 0.637, "PBEsol": 0.59, "LAK": 0.666}}, "added_resistance": {"fOhm_m2": {"r²SCAN": -0.065, "PBEsol": -0.056, "LAK": -0.069}, "as_percent_of_the_clean": {"r²SCAN": -10.2, "PBEsol": -9.5, "LAK": -10.4}, "agreement": "Every method has the resistance fall.", "fOhm_m2_on_every_other_k_point": {"r²SCAN": -0.074, "PBEsol": -0.063, "LAK": -0.077}}, "the_boundary": {"about": "In r²SCAN, against the perfect crystal with as many atoms, so that the excess volume and the changes in pairs include the change of composition. An atom is disturbed if its dozen or so nearest neighbours lie, as a root mean square, over 0.24 Å from their places on either side, where one of the wrong element counts as missing. A guest's neighbours reach to 1.25 times its shortest bond to another element, allowing for the atoms' sizes.", "the_guest_in_the_bulk": {"sort": "in an atom's place", "neighbours_A": [["Cu", 2.37], ["Cu", 2.37], ["Al", 2.66], ["Al", 2.66], ["Al", 2.66], ["Al", 2.67], ["Al", 2.67], ["Al", 2.67], ["Al", 2.67], ["Al", 2.67]], "Voronoi_volume_A3": 13.3}, "with_the_guests": {"repeat's_area_A2": 115.3, "excess_volume_A3_per_A2": 0.23, "disturbed_atoms_per_nm2": 38.2, "thickness_of_their_layer_A": 6.0, "change_in_pairs_within_2.96_A_per_nm2": {"Al–Al": 39.0, "Al–Cu": -24.3, "Cu–Cu": -6.9}, "shortest_distances_A": {"Al–Al": {"here": 2.63, "in_the_bulk": 2.7}, "Al–Cu": {"here": 2.36, "in_the_bulk": 2.56}, "Cu–Cu": {"here": 2.34, "in_the_bulk": 2.4}}, "roomiest_hole's_distance_to_its_atoms_A": {"here": 2.13, "in_the_bulk": 1.85}}, "clean": {"repeat's_area_A2": 115.3, "excess_volume_A3_per_A2": 0.06, "disturbed_atoms_per_nm2": 46.8, "thickness_of_their_layer_A": 7.8, "change_in_pairs_within_2.96_A_per_nm2": {"Al–Al": 33.0, "Al–Cu": 0.0, "Cu–Cu": 0.0}, "shortest_distances_A": {"Al–Al": {"here": 2.62, "in_the_bulk": 2.7}, "Al–Cu": {"here": 2.43, "in_the_bulk": 2.56}, "Cu–Cu": {"here": 2.3, "in_the_bulk": 2.4}}, "roomiest_hole's_distance_to_its_atoms_A": {"here": 2.18, "in_the_bulk": 1.85}}}, "structure": {"repeat_in_the_plane_A": [[9.7878, 0.0, 0.0], [-1.7653, 11.7797, 0.0]], "lower_crystal": {"fills_the_heights_below_A": 0.0, "vectors_A": [[-9.7878, 0.0, 0.0], [1.7653, -11.7797, 0.0], [2.4283, -4.1604, 0.7497]], "atoms_A": [["Cu", 8.905, 2.068, 2.811], ["Cu", 8.317, 3.447, 4.685], ["Al", 5.854, 2.615, -0.086], ["Al", 10.117, 4.302, 3.085], ["Al", 8.947, 3.147, 0.494], ["Al", 7.023, 3.771, 2.504]]}, "atoms_between_A": [["Al", 2.165, 9.182, 0.083], ["Cu", 7.073, 4.834, 0.169], ["Al", 1.497, 4.473, 0.278], ["Al", 8.942, 3.144, 0.496], ["Cu", 3.39, 2.759, 0.578], ["Al", 6.513, 10.248, 0.639], ["Al", 4.615, 4.988, 0.806], ["Cu", 9.499, 0.699, 0.946], ["Al", 3.94, 0.303, 1.008], ["Al", -0.178, 10.781, 1.246], ["Cu", 4.057, 10.387, 1.309], ["Al", -0.834, 6.071, 1.412], ["Al", 7.047, 0.854, 1.588], ["Cu", 0.37, 8.323, 1.693], ["Al", 4.615, 7.926, 1.715], ["Al", 2.261, 6.621, 1.994], ["Cu", 6.499, 6.22, 2.014], ["Al", 1.584, 1.93, 2.186], ["Al", 7.711, 8.474, 2.285], ["Cu", 2.812, 4.157, 2.429], ["Al", 7.04, 3.791, 2.539], ["Al", 4.716, 2.439, 2.744], ["Cu", 8.907, 2.113, 2.837], ["Al", 2.241, 9.556, 2.895], ["Al", 0.343, 4.31, 3.066], ["Cu", 5.254, -0.01, 3.18], ["Al", 7.704, 11.449, 3.276], ["Al", 5.399, 10.067, 3.435], ["Cu", -0.22, 9.723, 3.565], ["Al", 4.695, 5.354, 3.602], ["Al", 2.776, 0.176, 3.828], ["Cu", 5.926, 7.592, 3.854], ["Al", 0.335, 7.242, 4.012], ["Al", 7.78, 5.916, 4.244], ["Cu", 2.256, 5.537, 4.318], ["Al", 7.118, 1.229, 4.412], ["Al", 3.43, 7.744, 4.509], ["Al", 2.853, 3.082, 4.752], ["Cu", 8.286, 3.531, 4.805], ["Al", 0.4, 1.846, 5.035], ["Cu", 4.652, 1.373, 5.094], ["Al", 7.805, 8.847, 5.127], ["Al", 5.819, 3.595, 5.307], ["Al", 3.476, 10.636, 5.432], ["Cu", -0.832, 11.212, 5.45], ["Al", 1.154, 9.34, 5.663], ["Cu", 5.361, 8.933, 5.711], ["Al", 0.395, 4.764, 5.768], ["Al", 5.713, 6.446, 6.072], ["Al", 6.514, 11.206, 6.109], ["Cu", 1.637, 6.955, 6.236], ["Al", 2.879, 0.55, 6.622], ["Al", 3.449, 5.176, 6.73], ["Al", 8.012, 2.334, 6.961], ["Al", -0.709, 7.335, 6.979], ["Al", 7.704, 5.022, 7.056], ["Al", 5.863, 0.836, 7.231], ["Al", 3.588, 8.011, 7.279], ["Al", 1.921, 3.031, 7.315], ["Al", -0.646, 10.049, 7.503], ["Cu", 4.781, 10.176, 7.625], ["Al", 0.278, 0.834, 7.745], ["Al", 6.553, 8.358, 7.9], ["Al", 5.314, 3.445, 7.976], ["Al", 2.294, 10.475, 8.122], ["Al", 1.001, 5.554, 8.237], ["Al", 5.459, 6.076, 8.982], ["Al", 1.111, 8.275, 9.012], ["Al", -0.248, 3.334, 9.115], ["Al", 6.709, 10.868, 9.125], ["Al", 4.108, 1.346, 9.222], ["Cu", 3.015, 6.568, 9.284], ["Cu", 7.222, 4.206, 9.341], ["Cu", -1.324, 8.842, 9.41], ["Cu", 1.75, 1.835, 9.455], ["Cu", 4.202, 11.388, 9.536], ["Al", 8.511, 6.354, 9.66], ["Al", 3.018, 4.077, 9.697], ["Al", 7.214, 1.744, 9.733], ["Al", 4.265, 8.83, 9.801], ["Al", -0.015, 11.154, 9.861], ["Al", 6.595, 8.142, 10.928], ["Al", 5.345, 3.489, 10.955], ["Al", 9.596, 1.094, 10.964], ["Al", 1.095, 5.825, 10.972], ["Al", 2.336, 10.543, 11.018], ["Cu", 2.381, 7.979, 11.238], ["Cu", 6.659, 5.628, 11.25], ["Cu", 1.126, 3.284, 11.291], ["Cu", 7.872, 10.321, 11.295], ["Cu", 5.381, 0.969, 11.378], ["Al", 4.197, 6.21, 11.564], ["Al", -0.082, 8.545, 11.605], ["Al", 8.436, 3.858, 11.613], ["Al", 5.412, 10.931, 11.701], ["Al", 2.896, 1.508, 11.721], ["Al", 8.532, 6.436, 12.799], ["Al", 4.25, 8.767, 12.818], ["Al", -0.022, 11.128, 12.823], ["Al", 3.014, 4.125, 12.825], ["Al", 7.283, 1.765, 12.85], ["Cu", 6.07, 7.008, 13.137], ["Cu", 0.54, 4.65, 13.155], ["Cu", 1.803, 9.354, 13.16], ["Cu", 7.312, 11.728, 13.174], ["Cu", 4.804, 2.342, 13.209], ["Al", 1.853, 6.835, 13.486], ["Al", 7.358, 9.181, 13.499], ["Al", 6.11, 4.503, 13.505], ["Al", 0.59, 2.127, 13.515], ["Al", 3.079, 11.566, 13.545], ["Al", -0.069, 8.561, 14.679], ["Al", 4.187, 6.226, 14.69], ["Al", 5.442, 10.927, 14.7], ["Al", 8.453, 3.866, 14.702], ["Al", 2.932, 1.531, 14.731], ["Cu", -0.033, 6.035, 15.009], ["Cu", 5.484, 8.389, 15.02], ["Cu", 1.208, 10.756, 15.025], ["Cu", 8.496, 1.337, 15.04], ["Cu", 4.233, 3.715, 15.058], ["Al", 7.287, 6.605, 15.349], ["Al", 1.77, 4.267, 15.378], ["Al", 3.016, 8.962, 15.378], ["Al", -1.255, 11.333, 15.385], ["Al", 6.035, 1.932, 15.403]], "upper_crystal": {"fills_the_heights_above_A": 15.971, "vectors_A": [[-4.2682, 2.3559, 0.0], [-1.2514, -4.7119, 0.0], [-1.1768, 2.7572, 3.7484]], "atoms_A": [["Cu", -1.206, 8.8, 18.782], ["Cu", -1.795, 10.178, 20.656], ["Al", -4.844, 7.243, 17.248], ["Al", -1.249, 11.333, 18.442], ["Al", -2.418, 9.204, 16.568], ["Al", -3.674, 9.372, 19.122]]}}, "run_times": ["search for the boundary's low forms, on the learned potentials NEP89, PET-MAD-XS and PET-MAD, 5 runs: 6,003 to 6,136 s each on 32 vCPUs (AMD EPYC, Intel Xeon).", "anneals by molecular dynamics, and relaxations with a learned potential, and not DFT (252 atoms): 355 s on one shared H100.", "r²SCAN relaxation of a form of the boundary, in our DFT code, 6 runs (252 atoms): 82 to 244 s each on 16 vCPUs (AMD EPYC, AMD EPYC 9755, AMD EPYC 9R45, Intel Xeon, Intel Xeon 6975P-C).", "r²SCAN relaxation of a form of the boundary, in our DFT code, 5 runs (252 atoms): 10 to 11 s each on one H100.", "r²SCAN relaxation of the guest in the perfect crystal, in our DFT code (144 atoms): 8 s on one H200.", "r²SCAN single point of the perfect supercell, in our DFT code, 2 runs (144 atoms): 25 to 627 s each on 16 vCPUs (AMD EPYC).", "r²SCAN single point of the guest in the perfect crystal, in our DFT code (144 atoms): 40 s on one H200.", "PBEsol relaxation of the bulk, in our DFT code (6 atoms): 36 s on 16 vCPUs (AMD EPYC).", "PBEsol single point of the guest in the perfect crystal, in our DFT code (144 atoms): 26 s on one H200.", "PBEsol single point of the perfect supercell, in our DFT code (144 atoms): 358 s on 16 vCPUs (AMD EPYC).", "RPBE relaxation of the bulk, in our DFT code (6 atoms): 35 s on 16 vCPUs (AMD EPYC).", "RPBE single point of the guest in the perfect crystal, in our DFT code (144 atoms): 28 s on one H200.", "RPBE single point of the perfect supercell, in our DFT code (144 atoms): 359 s on 16 vCPUs (AMD EPYC).", "r²SCAN single point of the bicrystal with its guests, in our DFT code (252 atoms): 42 s on one H100.", "r²SCAN single points of the grains' perfect crystals, in our DFT code (6 atoms): 15 s on one H200.", "PBEsol single point of the bicrystal with its guests, in our DFT code (252 atoms): 27 s on one H100.", "PBEsol single points of the grains' perfect crystals, in our DFT code (6 atoms): 11 s on one H200.", "RPBE single point of the bicrystal with its guests, in our DFT code (252 atoms): 31 s on one H100.", "RPBE single points of the grains' perfect crystals, in our DFT code (6 atoms): 10 s on one H200.", "r²SCAN single point of the bicrystal, in our DFT code (252 atoms): 34 s on one H200.", "PBEsol single point of the bicrystal, in our DFT code (252 atoms): 22 s on one H200.", "RPBE single point of the bicrystal, in our DFT code (252 atoms): 31 s on one H200.", "r²SCAN transmission in our DFT code, 2 runs (366 atoms): 134 to 139 s each on one H100.", "PBEsol transmission in our DFT code, 2 runs (366 atoms): 109 to 115 s each on one H100.", "LAK transmission in our DFT code, 2 runs (366 atoms): 183 to 204 s each on one H100."]}